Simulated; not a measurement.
{"formula": "Tb3FeGaS7", "space_group": "P6_3", "property": "effective masses", "method": {"name": "r²SCAN without spin–orbit coupling or phonons, as the bare bands' conductivity masses, averaged over each edge's carriers at 300 K", "program": "Our DFT code and BoltzTraP2 26.3.1", "known_error": "We have no test on magnets or on bands as narrow as its electrons' and holes', whose masses depend strongly on the functional, and whose real carriers often hop as small polarons."}, "notes": ["A carrier's mass is the harmonic mean over directions.", "The distance to the next band is the least at one k-point, among the states within 0.1 eV of the edge.", "The masses are averaged over magnetic domains.", "Real 4f levels, which are left out, can lie within the gap, and then take the place of a band edge.", "The moments are held in their order, which a real crystal may have lost at 300 K. Another order, even of nearly the same energy, can halve or double a heavy mass.", "Values are capped at 50 mₑ. A heavier mass is only rough, and the interpolation's noise can make it far too light.", "Coordinates of k are in the reciprocal axes of the conventional cell.", "The remaining notes are on the crystal's structure and ground state.", "Tb is calculated as trivalent, with its 4f electrons held in the core, so their moment and levels are left out. Its PAW file is pslibrary's, regenerated with an added f projector that was set by agreement with VASP.", "r²SCAN can choose the wrong magnetic order, or give one to a crystal that really has none."], "caution": "Some of these results are doubtful; see the notes after them.", "structure": {"cell": {"a": 9.642, "c": 6.147}, "sites": [["Tb", "6c", 0.1547, 0.3772, 0], ["Fe", "2a", 0, 0, 0.3263], ["Ga", "2b", "1/3", "2/3", 0.4248], ["S", "2b", "1/3", "2/3", 0.7899], ["S", "6c", 0.0891, 0.5685, 0.2682], ["S", "6c", 0.1022, 0.2375, 0.5858]], "relaxed_in": "r²SCAN", "starting_structure": "a measured one from the Crystallography Open Database"}, "values": {"electron_mass_mₑ": 5.2, "electron_masses_by_direction_mₑ": {"in the ab plane": "over 50", "along c": 1.9}, "electron_density_of_states_mass_mₑ": 6.7, "effective_density_of_conduction_states_at_300_K_per_cm3": 4.3e+20, "conduction_bottom_at": "L", "distance_to_the_next_conduction_band_of_its_spin_eV": 0.21, "hole_mass_mₑ": 4.1, "hole_masses_by_direction_mₑ": {"in the ab plane": 12, "along c": 1.8}, "hole_density_of_states_mass_mₑ": 4.1, "effective_density_of_valence_states_at_300_K_per_cm3": 2e+20, "valence_top_at": "M", "distance_to_the_next_valence_band_of_its_spin_eV": 0.8}, "ground_state": {"method": "r²SCAN", "program": "our DFT code", "energy_above_hull_meV_per_atom": 12, "magnetic_order_without_4f_moments": "antiferromagnetic", "kind_of_order_is_decided_in_this_method": false}, "notes_on_the_results": {"notes": ["Electrons, whose edge lies at L: 55 mₑ in the ab plane and 1.86 along c, with a harmonic mean of 5.22. Their density-of-states mass, with all bands and valleys, is 6.70 mₑ. At the edge's own wavevector, the next band of its spin lies 0.33 eV higher. Among the states within 0.1 eV of the edge, that vertical distance falls to about 0.21 eV.", "HSE06 puts the conduction bottom near k = (0.4, 0.2, 0.5), so the electrons' masses may differ from these.", "The gap of these bands, 0.71 eV, is well under HSE06's, 2.49, but HSE06 can overstate the gaps of such compounds, so either may be the nearer.", "The remaining notes are on the crystal's structure and ground state.", "The magnetic order is undecided, since the states that were compared may fill their orbitals differently.", "A distortion to a lower symmetry strains the crystal by up to 0.5% and shifts atoms by up to 0.04 Å, which is averaged out in the structure that is given.", "Without a U, the gap in r²SCAN of a compound with moments on an open d shell can be several times too narrow."]}, "run_times": {"this_property": ["Our DFT code, r²SCAN single point with band energies, 6 runs (24 atoms, 80 k-points, spin-polarised): from 66 s (bands at 1 k-point) to 6.8 min (bands at 320 k-points) on 16 vCPUs (AMD EPYC), summing to 20 min.", "BoltzTraP2, band interpolation and Boltzmann transport (24 atoms, 6 bands, 494 irreducible k-points): 5 s on 4 vCPUs (Intel Xeon).", "Together these used 5.3 vCPU-hours."]}}